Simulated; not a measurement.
{"formula": "MnAu4", "space_group": "I4/mmm", "property": "Mössbauer parameters", "of": {"nucleus": "197Au"}, "method": {"name": "r²SCAN", "program": "dft", "known_error": "Those of linear gold(I) were 11 to 38% too small, and those of square-planar gold(III) up to 1.9 mm/s off, most of all where the measured one is near zero. These runs use the DFT code's usual PAW data, as the ground state did."}, "notes": ["The hyperfine field rests on the calculated magnetic order, leaves out its orbital and dipolar parts, which can be as large, and isn't given as a value. It has hardly been tested at this nucleus, and may be several times off.", "Spin–orbit coupling is left out, which can move the gradients at and beside Au. In our tests it moved some heavy elements' by next to nothing, and Bi's in Bi₂Se₃ by over half.", "The gradients are those of the magnetic state, whose order, uneven filling of the orbitals or slight distortion can give a site a gradient or an asymmetry that the structure's symmetry forbids.", "The remaining notes are on the crystal's structure and ground state.", "r²SCAN can give a metal moments that are too large, or that the real one lacks, and can choose the wrong order."], "caution": "Some of these results are doubtful; see the notes after them.", "values": {"sites": {"Au1": {"isomer_shift_mm_per_s": null, "quadrupole_splitting_mm_per_s": 0.06, "contact_hyperfine_field_T": null}, "Au2": {"isomer_shift_mm_per_s": null, "quadrupole_splitting_mm_per_s": -0.32, "Vzz_1e21_V_per_m2": -2.99, "asymmetry": 0, "Vzz_axis": "along c", "contact_hyperfine_field_T": null}}}, "structure": {"cell": {"a": 2.997, "c": 19.069}, "sites": [["Mn", "2a", 0, 0, 0], ["Au", "4e", 0, 0, 0.1985], ["Au", "4e", 0, 0, 0.4075]], "relaxed_in": "r²SCAN", "starting_structure": "a calculated one from the Alexandria database"}, "ground_state": {"method": "r²SCAN", "program": "dft", "energy_above_hull_meV_per_atom": 54, "magnetic_order": "antiferromagnetic", "kind_of_order_is_decided_in_this_method": false}, "notes_on_the_results": {"notes": ["The parameters are for atoms at rest. Velocities are for the γ ray of 77.3 keV. The splitting has the sign of eQVzz, for the ground level's tabulated quadrupole moment Q of +547 mb (Stone, IAEA, INDC(NDS)-0833, 2021). A site's number counts its element's sites in the structure's order.", "At Au1 the isomer shift comes out as −0.59 mm/s.", "At Au1, a coarser mesh of k-points changes the quadrupole splitting by 0.02 mm/s.", "So its gradient, in 10²¹ V/m², isn't given as a value: Vzz = +0.54 along c and η = 0.", "At Au1 the calculation gives a contact hyperfine field of size 54.8 T.", "At Au2 the isomer shift comes out as +1.90 mm/s.", "At Au2, a coarser mesh of k-points changes the quadrupole splitting by 0.02 mm/s.", "At Au2 the calculation gives a contact hyperfine field of size 227.3 T.", "By Löwdin's projections in the DFT code, Au1's d orbitals hold 9.79 electrons, and dxy + dx²−y² − (dxz + dyz)/2 − dz² is 0.00, with z along the axis of Vzz; Au2's d orbitals hold 9.73 electrons, and dxy + dx²−y² − (dxz + dyz)/2 − dz² is +0.01, with z along the axis of Vzz. These counts move charge from anions to cations, so they compare only between sites with like neighbours, and to about 0.03 electron. A positive imbalance makes Vzz more positive, but uneven p orbitals, which aren't counted, often outweigh it.", "The isomer shift is against a source in Pt, from the density at the nucleus by a straight line that is fitted to the measured shifts of 12 sites. It misses those by nearly a fifth of their range, so the shift isn't given as a value.", "The remaining notes are on the crystal's structure and ground state.", "Started from a learned potential's guess instead, DFT relaxes the crystal into another form, with space group I4/mmm and 17.20 Å³ per atom, which is 38 meV per atom lower.", "The crystal lies 54 meV per atom above another structure of this formula, one from the Materials Project in space group I4/m."]}, "run_times": {"this_property": ["r²SCAN single point with electric field gradients (10 atoms, 2,166 k-points, spin-polarised): 68 s on 16 vCPUs (Intel Xeon).", "r²SCAN single point with electric field gradients on a coarser k-mesh as a check (10 atoms, 1,156 k-points, spin-polarised): 97 s on 4 vCPUs (Intel Xeon).", "r²SCAN single point (10 atoms, 576 k-points, spin-polarised): 16 s on 16 vCPUs (Intel Xeon).", "Together these used 29 vCPU-minutes."]}}